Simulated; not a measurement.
{"formula": "C12H14Cu3N16O6", "space_group": "P-1", "property": "band gap", "method": {"name": "HSE06, without phonons or spin–orbit coupling", "program": "dft", "known_error": "In our tests on nine magnetic oxides of copper, HSE06's gap was always wider than the measured one, by 1.4 eV on average."}, "notes": ["The least direct gap is taken within one spin.", "Excitations within a partly filled d shell can absorb light far below this gap.", "Coordinates of k are in the reciprocal axes of the conventional cell.", "The remaining notes are on the crystal's structure and ground state.", "r²SCAN makes azides too stable beside N₂. So an azide can seem stable though the real one would release energy by giving off N₂.", "r²SCAN+rVV10 can choose the wrong magnetic order, or give one to a crystal that really has none."], "caution": "The crystal's structure or ground state is in some doubt; see the notes after the results.", "structure": {"cell": {"a": 6.019, "b": 9.896, "c": 10.585, "alpha": 111.99, "beta": 101.89, "gamma": 105.39}, "sites": [["Cu", "1a", 0, 0, 0], ["Cu", "2i", 0.2574, 0.5146, 0.502], ["C", "2i", 0.0459, 0.9436, 0.736], ["C", "2i", 0.1171, 0.9652, 0.2473], ["C", "2i", 0.2051, 0.9162, 0.3467], ["C", "2i", 0.3193, 0.8499, 0.1042], ["C", "2i", 0.4027, 0.7968, 0.2033], ["C", "2i", 0.4516, 0.3042, 0.8241], ["O", "2i", 0.0906, 0.8968, 0.6217], ["O", "2i", 0.1307, 0.9226, 0.8454], ["O", "2i", 0.4104, 0.7627, 0.5616], ["N", "2i", 0.0654, 0.5442, 0.6385], ["N", "2i", 0.0846, 0.521, 0.7438], ["N", "2i", 0.103, 0.5035, 0.846], ["N", "2i", 0.1751, 0.9309, 0.1268], ["N", "2i", 0.3155, 0.2726, 0.1218], ["N", "2i", 0.345, 0.8317, 0.324], ["N", "2i", 0.3725, 0.3661, 0.2396], ["N", "2i", 0.4419, 0.4693, 0.3616], ["H", "2i", 0.1599, 0.9446, 0.4451], ["H", "2i", 0.2974, 0.811, 0.597], ["H", "2i", 0.3233, 0.2807, 0.7221], ["H", "2i", 0.367, 0.8265, 0.007], ["H", "2i", 0.3549, 0.2891, 0.8972], ["H", "2i", 0.4113, 0.7782, 0.4751], ["H", "2i", 0.4236, 0.5723, 0.1231]], "relaxed_in": "r²SCAN+rVV10", "starting_structure": "a measured one from the Crystallography Open Database"}, "values": {"band_gap_eV": 2.52, "gap_type": "between opposite spins", "valence_top_at": "zone-boundary point k = (0, 0.5, −0.5)", "conduction_bottom_at": "zone-boundary point k = (0.5, 0, 0)", "least_direct_gap_eV": 3.07, "least_direct_gap_at": "zone-boundary point k = (0, 0, 0.5)", "sizes_of_the_largest_moments_within_atomic_spheres_μB": {"Cu": 0.74}}, "ground_state": {"method": "r²SCAN+rVV10", "program": "dft", "energy_above_hull_meV_per_atom": 316, "band_gap_eV": 0.89, "magnetic_order": "ferromagnetic", "kind_of_order_is_decided_in_this_method": false}, "notes_on_the_results": {"notes": ["The valence top is in the majority spin, and the conduction bottom in the other.", "The remaining notes are on the crystal's structure and ground state.", "Its volume ends 6% smaller than in the measured structure from which it began. The calculation leaves out thermal and zero-point expansion.", "The magnetic order is undecided, since the lowest states are too close to rank with confidence."]}, "run_times": {"this_property": ["HSE06 single point with band energies (51 atoms, 16 k-points, bands at 5 k-points, spin-polarised): 96 s on 32 vCPUs (AMD EPYC)."]}}